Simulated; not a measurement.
{"formula": "HfZrCTe", "space_group": "R3m", "property": "electric field gradients and quadrupole couplings", "method": {"name": "r²SCAN", "program": "dft", "known_error": "In our tests on 74 crystals, 83 quadrupole couplings of various elements lay typically 10% from the measured ones, and within 25% four times in five, though small ones can be far off."}, "notes": ["The gradients are for atoms at rest. Vzz is the tensor's principal value of largest size. A coupling is the size of eQVzz/h, for the isotope's tabulated quadrupole moment Q (Stone, IAEA, INDC(NDS)-0833, 2021).", "Spin–orbit coupling is left out, which can move the gradients at and beside Hf and Te. In our tests it moved some heavy elements' by next to nothing, and Bi's in Bi₂Se₃ by over half."], "caution": "Some of these results are doubtful; see the notes after them.", "values": {"sites": {"Hf": {"Vzz_1e21_V_per_m2": 11.9, "asymmetry": 0.0, "Vzz_axis": "along c", "isotope": "177Hf", "quadrupole_coupling_size_MHz": 970, "highest_NQR_line_MHz": 208}, "Zr": {"Vzz_1e21_V_per_m2": 3.46, "asymmetry": 0.0, "isotope": "91Zr", "quadrupole_coupling_size_MHz": 14.7, "highest_NQR_line_MHz": 4.42}, "C": {"Vzz_1e21_V_per_m2": 0.0}, "Te": {"Vzz_1e21_V_per_m2": 10.9, "asymmetry": 0.0}}}, "structure": {"cell": {"a": 3.528, "c": 19.898}, "sites": [["Hf", "3a", 0, 0, 0], ["Zr", "3a", 0, 0, 0.2149], ["C", "3a", 0, 0, 0.6135], ["Te", "3a", 0, 0, 0.4412]], "relaxed_in": "r²SCAN", "starting_structure": "a calculated one from the Alexandria database"}, "ground_state": {"method": "r²SCAN", "program": "dft", "energy_above_hull_meV_per_atom": 75, "magnetic_order": "none"}, "notes_on_the_results": {"notes": ["At C, Vzz is under 0.005 in size, and is counted as zero.", "At Zr and Te, a coarser mesh of k-points may change the gradient by up to a quarter, or by 0.04 × 10²¹ V/m² where it is small."]}, "run_times": {"this_property": ["r²SCAN single point with electric field gradients, 2 runs (4 atoms): 24 s (6,250 k-points) and 41 s (16,384 k-points) on 16 vCPUs (Intel Xeon)."]}}